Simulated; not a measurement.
{"formula": "Sr2NbN3", "space_group": "C2/c", "property": "orbital make-up of the electronic states", "method": {"name": "r²SCAN, with Löwdin's projections of the states", "program": "our DFT code", "known_error": "In our tests on 61 crystals, our DFT code and VASP agreed within 0.05 eV on a centre and 1 point on a share nine times in ten, but another choice of orbitals often changes a share by 10 to 60% of itself, and typically moves a centre by 0.1 eV, or by 0.3 for an early metal's d and 0.7 for a metal's p."}, "notes": ["Our DFT code projects the states on free atoms' orbitals, made orthogonal by Löwdin's method, and our own script averages over energy, so counts and shares are approximate.", "A shell's centre is the mean energy of the middle 80% of its filled states, over all its element's atoms, and its marks are the means around their 10% and 90% points. Its count includes its share of the bonds, so a formally empty shell has one too.", "What a shell has below the lowest energy that is counted, as in the 2s bands of N, O and F, is left out, so its count can be short.", "Energies are from the valence-band top, and states are counted down to −12 eV. A shell may have gaps between its marks, so its centre is a mean and needn't be a level. Weight in a distant band can pull a mark far out, and the centre too.", "The shares of the highest filled and the lowest empty state are means over any states that are degenerate with them. Those within 0.3 eV can differ, since a flatter band nearby can outweigh that state.", "The rest of the states lies in shells that aren't named, such as most elements' outer s, or in no orbital, as between the atoms. Most metals' empty p shells aren't projected on, so their neighbours' counts and shares take in part of that weight.", "The empty d shell of Sr is projected on for the shares, and not for the counts.", "The d shell of Sr is wide enough to take in part of the neighbours' states, so its weight in the filled states can be too high.", "The remaining notes are on the crystal's structure and ground state.", "The gap in r²SCAN is typically 20 to 30% too narrow, by our tests."], "caution": "The crystal's structure or ground state is in some doubt; see the notes after the results.", "values": {"filled_shells": {"Nb 4d": {"electrons_per_atom": 3.3, "centre_eV": -2.71, "lower_mark_eV": -5.2, "upper_mark_eV": -1.4}, "N 2p": {"electrons_per_atom": 4.4, "centre_eV": -1.59, "lower_mark_eV": -3.3, "upper_mark_eV": -0.4}}, "shares_within_0.3_eV_of_the_valence_band_top_percent": {"N 2p": 87, "Sr 4d": 8, "Nb 4d": 1, "the rest": 4}, "shares_within_0.3_eV_of_the_conduction_band_bottom_percent": {"Nb 4d": 45, "Sr 4d": 34, "N 2p": 14, "the rest": 7}, "shares_of_the_highest_filled_state_percent": {"N 2p": 92, "Sr 4d": 3, "Nb 4d": 1, "the rest": 4}, "shares_of_the_lowest_empty_state_percent": {"Nb 4d": 40, "Sr 4d": 40, "N 2p": 13, "the rest": 7}}, "structure": {"cell": {"a": 6.022, "b": 11.237, "c": 12.567, "beta": 92.53}, "sites": [["Sr", "8f", 0.2301, 0.1157, 0.4227], ["Sr", "8f", 0.2414, 0.2017, 0.8578], ["Nb", "8f", 0.2333, 0.4987, 0.3368], ["N", "4e", 0, 0.5874, 0.25], ["N", "4e", 0, 0.998, 0.25], ["N", "8f", 0.1669, 0.338, 0.3749], ["N", "8f", 0.2097, 0.0929, 0.0406]], "relaxed_in": "r²SCAN", "starting_structure": "a calculated one from the Materials Project"}, "ground_state": {"method": "r²SCAN", "program": "our DFT code", "energy_above_hull_meV_per_atom": 0, "magnetic_order": "none"}, "notes_on_the_results": {"notes": ["The remaining notes are on the crystal's structure and ground state.", "Learned potentials relaxed some other structures of this formula and put them higher, and DFT didn't calculate them, so one may still be lower."]}, "run_times": {"this_property": ["Our DFT code, r²SCAN single point with density of states, 2 runs (24 atoms, 75 k-points, 605-point k-mesh for the density of states): 61 to 73 s each on 16 vCPUs (AMD EPYC).", "Of these, the runs added for the analysis of the shells (methods run: r²SCAN) used 16 vCPU-minutes.", "Of these, the runs added for the analysis of the band edges (methods run: r²SCAN) used 19 vCPU-minutes.", "A calculation may also rest on runs that weren't added for it."]}}